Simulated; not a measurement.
{"formula": "B4C", "space_group": "Cm", "property": "the elastic constants, and the bulk, shear and Young's moduli, in a hybrid", "method": {"name": "small strains in a hybrid, starting from the crystal as relaxed in r²SCAN0", "program": "dft", "run_in": "r²SCAN0", "as_run": ["The DFT code strained the relaxed crystal in r²SCAN0. Its stresses are corrected for a coarse k-mesh by runs of r²SCAN."], "by_quantity": ["elastic constant C₁₁, elastic constant C₁₂, elastic constant C₁₃, elastic constant C₃₃, elastic constant C₄₄, elastic constant C₆₆: r²SCAN0; in the model cell's axes, which needn't be the real crystal's"], "in_general": "The crystal is strained slightly along each independent direction, in the hybrid that relaxed it and its own magnetic order. Each cell's atoms are relaxed on a coarse k-mesh, and r²SCAN's change of stress on a fine one corrects for that, except in a magnetic or correlated insulator, or where a strain nearly closes r²SCAN's gap. The moduli are Hill's means at 0 K. The DFT code relaxes the crystal and each strained cell's atoms, and gives the stresses. Our own scripts combine them and fit the constants.", "caveats": ["Real boron carbide has mostly B₁₁C icosahedra and C–B–C chains, and is rhombohedral because the C takes different places in different icosahedra. In this ordered monoclinic model it always takes the same."]}, "notes": ["The DFT code strained the relaxed crystal in r²SCAN0. Its stresses are corrected for a coarse k-mesh by runs of r²SCAN."], "structure": {"cell": {"a": 8.718, "b": 5.575, "c": 5.025, "beta": 118.8}, "sites": [["B", "2a", 0, 0, 0], ["B", "2a", 0.1853, 0, 0.6574], ["B", "2a", 0.3835, 0, 0.6315], ["B", "2a", 0.6939, 0, 0.8083], ["B", "4b", 0.0249, 0.1624, 0.3242], ["B", "4b", 0.1327, 0.2566, 0.1185], ["B", "4b", 0.2509, 0.2543, 0.5143], ["B", "4b", 0.3564, 0.1608, 0.304], ["C", "2a", 0.1964, 0, 0.9952], ["C", "2a", 0.5729, 0, 0.9236], ["C", "2a", 0.8177, 0, 0.7008]], "relaxed_in": "r²SCAN0", "starting_structure": "a calculated one from the Materials Project"}, "values": {"bulk_modulus_in_GPa": 256, "shear_modulus_in_GPa": 223, "Young's_modulus_in_GPa": 518}, "notes_on_the_results": {"notes": ["Elastic constants in GPa (atoms relaxed under strains of about 1%, x along a and y in the plane of a and b): C₁₁ = 544, C₁₂ = 101, C₁₃ = 94.6, C₂₂ = 594, C₂₃ = 91.2, C₃₃ = 603, C₄₄ = 226, C₅₅ = 216, C₆₆ = 208, C₁₅ = −35.0, C₂₅ = 51.6, C₃₅ = 36.9, C₄₆ = 37.2.", "A polycrystal, by Hill's mean: bulk modulus 256 GPa, shear modulus 223 GPa, Young's modulus 518 GPa, Poisson's ratio 0.16.", "Held at the hybrid's lattice and not its own, and with its atoms relaxed, r²SCAN gives a bulk modulus of 256 GPa and a shear modulus of 214 GPa."]}, "run_times": {"this_calculation": ["r²SCAN relaxation in a fixed cell for the elastic constants, 9 runs (15 atoms, 180 k-points): from 12 s (4 steps) to 39 s (6 steps) on 16 vCPUs (AMD EPYC), summing to 3.1 min.", "r²SCAN0 relaxation in a fixed cell for the elastic constants, 8 runs (15 atoms, 3×3×3 k-mesh, 3 steps): 24 to 72 s each on 16 vCPUs (AMD EPYC), summing to 6.5 min.", "r²SCAN single point for the elastic constants, 16 runs (15 atoms): from 3 s (3×3×3 k-mesh) to 10 s (180 k-points) on 4 vCPUs (AMD EPYC), summing to 1.8 min.", "Together these used 2.7 vCPU-hours."]}}